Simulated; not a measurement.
{"formula": "PdSn2", "space_group": "I4_1/acd", "property": "relaxed structure and ground state", "method": {"name": "vdW-DF-cx", "program": "VASP 6.6.1", "in_general": "The crystal is relaxed with density functional theory in VASP, a plane-wave PAW code, using vdW-DF-cx, a nonlocal van der Waals functional, with spin. DFT starts from a learned potential's guess (PET-MAD or PET-OMat) where that lies near the starting structure, and from the starting structure too where the guess goes far. A few collinear magnetic orders are tried wherever a moment survives, and the relaxation keeps the starting symmetry unless such an order lowers it. All this is at 0 K, for perfectly ordered crystals, without zero-point energy, spin–orbit coupling or a Hubbard U. VASP gives the energies, forces and stresses, and our own optimiser moves the atoms and the cell, with the stress corrected for the finite cutoff."}, "values": {"volume_Å3_per_atom": 21.57, "density_g_per_cm3": 8.82, "formation_energy_eV_per_atom": -0.4, "band_gap_eV": 0.0, "magnetic_order": "none"}, "structure": {"origin_choice": 2, "cell": {"a": 6.507, "c": 24.455}, "sites": [["Pd", "16d", 0, 0.25, 0.3169], ["Sn", "16e", 0.2471, 0, 0.25], ["Sn", "16f", 0.158, 0.408, 0.125]], "relaxed_in": "vdW-DF-cx", "starting_structure": "a measured one from the Crystallography Open Database", "before_relaxation": {"space_group": "I4_1/acd", "origin_choice": 2, "cell": {"a": 6.491, "c": 24.353}, "sites": [["Pd", "16d", 0, 0.25, 0.3167], ["Sn", "16e", 0.2474, 0, 0.25], ["Sn", "16f", 0.1578, 0.4078, 0.125]]}}, "measured": ["Measured at an unlisted temperature: a = 6.491 Å and c = 24.353 Å (Solid State Sciences 6, 147, 2004; COD 1536200). The relaxed volume is 0.9% larger. In the measured cell, the relaxed fractional coordinates put every atom within 0.01 Å of its measured place."], "notes_on_the_results": {"notes": ["Relaxed PdSn₂: space group I4_1/acd, 24 atoms in the primitive cell, 21.57 Å³ per atom, 8.82 g/cm³", "Neighbours: Pd has 8 Sn (2 at 2.81 and 6 at 2.83 Å) and 1 Pd at 2.84 Å. Sn1 has 4 Pd (2 at 2.81 and 2 at 2.83 Å) and 6 Sn (2 at 3.18 and 4 at 3.25 Å). Sn2 has 4 Pd at 2.83 Å and 3 Sn (1 at 2.91 and 2 at 3.18 Å).", "Formation energy: −0.400 eV per atom, from fcc Pd (space group Fm-3m) and white Sn (space group I4_1/amd; vdW-DF-cx puts this form 56 meV per atom lower than grey Sn).", "Magnetism: no moments. No lower state came from starting with parallel spins.", "Band gap (vdW-DF-cx): none, so it is a metal. The density of states at the Fermi level, averaged over about 0.1 eV, is 0.38 per eV per atom."]}, "run_times": {"this_calculation": ["The learned potential PET-MAD, first guess at the structure, which DFT may not use (24 atoms): 11 s on 4 vCPUs (AMD EPYC).", "VASP, vdW-DF-cx single point, 4 runs (24 atoms): from 2.0 min (9 k-points, spin-polarised, light settings) to 7.8 min (100 k-points) on 32 vCPUs, summing to 19 min.", "The learned potential PET-OMat, finite-difference Hessian to precondition DFT's relaxation (24 atoms): 7 s on 4 vCPUs (Intel Xeon).", "VASP, vdW-DF-cx relaxation (24 atoms, 75 k-points, 5 steps): 19 min on 32 vCPUs (Intel Xeon).", "VASP, vdW-DF-cx single point with band energies (24 atoms, 100 k-points, bands at 49 k-points): 23 min on 32 vCPUs (AMD EPYC).", "Together these used 32 vCPU-hours."]}}